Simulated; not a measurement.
{"step": "Al(CH3)3* + TaF5* → Al(CH3)3F* + TaF4*", "face": "Al₃Ta(110)", "about": "Part of a network of reactions for the thermal atomic layer deposition of Al3Ta on itself. The slab was cut from the crystal at rev-vdW-DF2's lattice (a = 3.846, c = 8.550 Å), and is 8.1 Å thick, with its lowest 57% of atoms held and Al outermost. In rev-vdW-DF2 it had the lowest surface energy of 23 endings of 9 low-index faces that aren't polar, each in its smallest cell, at chemical potentials midway between those of the film's equilibria with its two neighbouring solids. In rev-vdW-DF2's tests of this slab with Cl, CO and an adatom, a finer k-mesh than the energies' moved an energy of adsorption by up to 0.01 eV (0.7%), a wider cell (where the site was the same) by 0.01 eV (0.6%), and more held layers by 0.04 eV (2.3%), where the percentages are of those energies' mean size.", "method": "Plane-wave PAW DFT in our DFT code. rev-vdW-DF2 made the structures and vibrations, from starts that learned potentials proposed, and r²SCAN+rVV10, optB88-vdW and RPBE are single points on those structures. optB88-vdW is close kin to rev-vdW-DF2, so their agreement shows little, and RPBE has no dispersion, so it binds large fragments too weakly. A star marks what is adsorbed. Each fragment is alone in its cell on a clean face, where a film that grows is crowded and rough. Energies are electronic, with no zero-point energy unless they say so. The slab is Al88Ta24, with its lowest 64 atoms held, in a cell of 1.86 nm² by 25 Å, with a dipole correction. Its k-mesh is 2×2 shifted for structures and 3×3 shifted for energies, which are extrapolated from a Gaussian smearing of 0.2 eV. Each energy had a search for lower electronic states. rev-vdW-DF2's also tested for a magnet, and the other methods have spin only where it found one. Wavenumbers are with the slab held still, so by the reduced mass the stretch of a bond to one of its atoms is too low, by up to about half where that atom is much the lighter. Reactants and products are each at their lowest found, and apart, from runs that aren't among those timed here. For a metal complex that any cycle doses, a whole silane, H2, O2, O3 and N2O, that is only among the forms in which it lands from the gas. Atoms count as bonded within 1.22 times the sum of their covalent radii plus 0.1 Å, and hollows of different stacking aren't told apart.", "search": "The learned potential PET-MAD began 36 scans and 80 guesses with the bonds half made, and refined the lowest, which it also tried at 24 other places. Another learned potential climbed from 32 copies of the lowest tops. DFT tried 3 of the lowest paths, and a lower one may exist. Moves between sites and conformers are taken to be faster than the step. One calculator jumped between all these structures, which is the likely cause of any warning on its trajectory's energy.", "known_errors": ["Against 15 barriers of small molecules on Ru, Rh, Ir and NiAl, derived from measurements (three are those of functionals that match molecular beams, one of them RPBE), the mean absolute error was 0.41 eV (46% of the mean size) in rev-vdW-DF2, 0.50 (55%) in r²SCAN+rVV10, 0.35 (39%) in optB88-vdW and 0.16 (18%) in RPBE. On average rev-vdW-DF2 put the 7 from the gas 0.56 eV (77%) too low, the 5 splittings on the surface 0.29 eV (31%) too low and the 3 recombinations 0.28 eV (22%) too high. In rev-vdW-DF2, 29 differences between them of over 0.2 eV (0.87 on average) were 58% off, and 86% had the right sign. So rev-vdW-DF2 missed our pass mark (0.2 eV and 25%, with differences under 50% off and 85% right in sign). RPBE met it. Trends between faces are barely tested. No measured case had a halogen, a precursor or a large ligand, or was on Mo or a silicide.", "In all 26 whole reactions that were checked against tabulated enthalpies (of metal halides, carbonyls and RuO₄), all four methods put the way from the gaseous precursor to the film too far uphill, by a mean 1.6 to 1.9 eV a molecule (47% to 57% of the mean size). Their spread doesn't show this error, and how it's shared among the steps is unknown.", "A random 162 steps were searched again on PET-MAD alone, about three times as hard and from another seed. In rev-vdW-DF2 its top was over 0.1 eV lower (about 14% of a typical barrier) in 24, and that much higher in 11. Only 10 of the lower ones were converged saddles that lead to the products, and those were at most 0.5 eV lower.", "As a test of the program alone, VASP made r²SCAN+rVV10 single points on the same structures for 1099 steps of smaller fragments without spin. Its barriers differed from our DFT code's by a mean 0.004 eV (0.6% of their mean size), and by at most 0.03."], "outcome": "The top is a saddle that was converged on DFT's forces, with a negative curvature along its mode. DFT relaxations from its two sides gave the structures before and after it. Those could stop at 0.05 eV/Å, so either may be a shelf and no true minimum.", "reaction_energy_eV": {"rev-vdW-DF2": -0.08, "r²SCAN+rVV10": 0.16, "optB88-vdW": -0.23, "RPBE": -0.45, "range": "0.61 eV, 265% of their mean size (0.39 eV without RPBE)", "signs": "differ"}, "in_rev-vdW-DF2": {"apart": {"Al(CH3)3*": "Al to 2 Al and 1 Ta; C to 1 Al (×2)", "TaF5*": "Ta to 4 Al and 1 Ta; F to 1 Al (×4)", "Al(CH3)3F*": "F to 1 Al", "TaF4*": "Ta to 4 Al and 1 Ta; F to 1 Al (×4)"}, "along_the_path": {"before": {"eV_against_the_top_on_the_structures_mesh": -1.14, "parting_Ta14–F19_Å": 2.07, "forming_Al1–F19_Å": 5.12, "bonded": "Al to 4 Al and 1 Ta; C to 1 Al (×2); Ta to 5 Al; F to 1 Al (×4)"}, "top": {"eV_against_the_top_on_the_structures_mesh": 0.0, "parting_Ta14–F19_Å": 2.24, "forming_Al1–F19_Å": 4.24, "bonded": "Al to 3 Al and 1 Ta; C to 1 Al (×2); Ta to 4 Al and 1 Ta; F to 1 Al (×4)"}, "after": {"eV_against_the_top_on_the_structures_mesh": -1.32, "parting_Ta14–F19_Å": 4.35, "forming_Al1–F19_Å": 1.9, "bonded": "Al to 2 Al and 1 Ta; C to 1 Al (×2); Ta to 5 Al and 1 Ta; F to 1 Al (×4)"}}, "at_the_top": {"bonds_to_the_slab_Å": {"Al1–Al(s)": [2.7, 2.72, 3.13], "Al1–Ta(s)": [2.79], "C6–Al(s)": [2.22], "C10–Al(s)": [2.21], "Ta14–Al(s)": [2.68, 2.94, 2.95, 3.17], "Ta14–Ta(s)": [3.48], "F15–Al(s)": [1.88], "F16–Al(s)": [1.89], "F18–Al(s)": [1.93], "F19–Al(s)": [2.08]}, "own_bonds_Å": {"Al1–C2": 1.99, "Al1–C6": 2.23, "Al1–C10": 2.24, "Ta14–F15": 2.12, "Ta14–F16": 2.09, "Ta14–F17": 1.89, "Ta14–F18": 2.13, "Ta14–F19": 2.24}, "bader_charge_e": "not given, as its basins were doubtful", "work_function_eV": {"clean": 4.01, "with_it": 4.4}, "d_band_centre_of_the_bonded_atoms_when_clean_eV": 0.47, "largest_move_of_a_slab_atom_Å": 0.3, "wavenumbers_cm-1": "143i 39 61 66 71 95 103 108 114 123 128 136 146 159 177 181 189 195 205 236 244 278 287 295 310 328 333 368 377 383 392 486 527 582 594 615 626 644 665 1191 1195 1209 1376 1381 1385 1394 1397 1401 2898 2901 2904 2944 2945 2960 2981 2995 2999", "structure_Å": "Al1 0.00 0.00 1.53; C2 -1.14 0.98 2.83; H3 -1.04 2.08 2.71; H4 -2.21 0.76 2.73; H5 -0.86 0.76 3.88; C6 -0.02 -2.07 2.34; H7 -0.36 -1.51 3.23; H8 1.01 -2.42 2.54; H9 -0.67 -2.97 2.39; C10 2.04 0.47 2.32; H11 2.74 1.32 2.41; H12 2.63 -0.45 2.50; H13 1.40 0.62 3.21; Ta14 -6.35 -0.16 1.60; F15 -6.91 1.87 1.91; F16 -6.83 -2.17 1.84; F17 -6.05 -0.08 3.46; F18 -8.48 -0.25 1.77; F19 -4.18 -0.66 1.79; Ta(s) -0.26 0.17 -1.24; Al(s) -0.03 2.70 -0.05; Al(s) -0.48 -2.29 0.19; Al(s) 2.15 0.97 0.18; Ta(s) -5.06 -1.54 -1.33; Al(s) -7.17 0.16 -1.21; Al(s) -4.78 1.11 -0.17; Al(s) -6.94 2.62 0.19; Al(s) -7.34 -2.46 0.05; Al(s) -9.41 -0.63 0.13; Al(s) -2.87 -0.71 0.17"}}, "notes": ["Whatever has over nine atoms other than H is in a wider cell than the rest. Each energy is taken against its own cell's clean slab.", "Past the top further bonds part, to give Al(CH3)2F* + TaF4* + CH3*, so the path doesn't end at the equation's products, and any backward rate follows only from detailed balance."], "run_times": ["a search for a fragment's poses with the learned potential PET-MAD (125 atoms): 1,292 s on 16 vCPUs (AMD EPYC).", "a search for a step's saddles with the learned potential PET-MAD (131 atoms): 6,040 s on 16 vCPUs (AMD EPYC).", "rev-vdW-DF2 search for a saddle and its ends in our DFT code, with the learned potential PET-MAD choosing the steps, 3 runs (131 atoms): 1,224 to 8,384 s each on 16 vCPUs (AMD EPYC, Intel Xeon).", "rev-vdW-DF2 relaxation of a slab in our DFT code (112 atoms): 74 s on 16 vCPUs (AMD EPYC).", "rev-vdW-DF2 single point on a slab in our DFT code, with a search for lower electronic states, 3 runs (112 to 131 atoms): 47 to 610 s each on 16 vCPUs (AMD EPYC, Intel Xeon).", "r²SCAN+rVV10 single point on a slab in our DFT code, with a search for lower electronic states, 2 runs (112 to 131 atoms): 154 to 296 s each on 16 vCPUs (AMD EPYC).", "optB88-vdW single point on a slab in our DFT code, with a search for lower electronic states, 2 runs (112 to 131 atoms): 84 to 99 s each on 16 vCPUs (AMD EPYC).", "RPBE single point on a slab in our DFT code, with a search for lower electronic states, 2 runs (112 to 131 atoms): 47 to 76 s each on 16 vCPUs (AMD EPYC).", "searches for saddles and their ends with a learned potential, and not DFT (131 atoms): 29 s on one shared H100.", "rev-vdW-DF2 relaxation of a held top in our DFT code, with the learned potential PET-MAD choosing the steps (131 atoms): 177 s on 16 vCPUs (AMD EPYC).", "rev-vdW-DF2 force constants of an adsorbate by finite differences in our DFT code, 4 runs (131 atoms): 545 to 1,663 s each on 16 vCPUs (AMD EPYC, Intel Xeon)."]}